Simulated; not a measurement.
{"material": "amorphous Hf₀.₉La₀.₁O₁.₆₇N₀.₁₉ on GaN", "family": "amorphous insulators on GaN and silicon carbide", "design": {"channel": "GaN", "host": "Hf", "guest": "La", "share": 0.1, "nitrogen": 0.1}, "what": "one cell of amorphous Hf₀.₉La₀.₁O₁.₆₇N₀.₁₉", "formula": "Hf32La3N7O58", "method": "Quenched from the melt with the learned potential PET-MAD, which also gave the vibrations, and relaxed with its cell in r²SCAN (our DFT code). The gap with vibrations is from one snapshot, so its difference from the gap at rest is noisy. A gap is at Γ. It passes over one filled level for every 20 anions, and up to as many empty ones that are spread over fewer than ten atoms. The optical permittivity is from r²SCAN in VASP.", "check_against_measurements": {"summary": "Barriers for holes were compared with 18 photoemission values from three groups, mostly of simple oxides on GaN. A change of insulator within one group's values was 0.63 eV off, against 1.03 eV for predicting no change, but among the metal oxides alone it was hardly better than predicting no change. Barriers for electrons failed the same check (1.6 eV off, no better than no change), and oxynitrides, the interface's own dipole and the other properties are unchecked.", "properties": {"barrier for holes": {"bar": "missed, with an error in a change of 0.63 eV, where 0.5 was allowed and predicting no change gives 1.03", "least_change_taken_as_resolved": "0.65 eV"}}, "failed": {"barrier for electrons": "an error in a change of 1.63 eV, against a bar of 0.50 and 1.60 for predicting no change"}}, "known_limit": "Against 12 measured cases on GaN and SiC, ten of this method's conduction edges were within about 0.8 eV, as often high as low. MgO's was about 3 eV too low, and that of an oxide of Al and Ti 1.5 eV too high. So a change in the barrier for electrons between insulators was no better than predicting none.", "caveats": ["By our own rule, a cell is partly crystallised if its cations' strongest Bragg peak is over half a perfect crystal's. Glassy ones have 0.15 to 0.4 of it, and some lie between.", "The hybrid's gaps of these glasses can miss those of real films by about 2 eV either way. Silica's is 9.9 eV against a measured 8.9 (Afanas'ev and Stesmans, 2000), and MgO's barriers on GaN are 2.3 eV for holes and 0.1 for electrons, against a measured 1.2 and 2.8 (Supardan and colleagues, 2019)."], "quench_ps": 13.8, "partly_crystallised": false, "density_g_cm3": 8.72, "optical_permittivity_zz": 4.44, "gap_ev": {"r2scan": 4.213, "hse06": 5.151, "dielectric_dependent_pbe0": 5.686, "dielectric_dependent_pbe0_with_vibrations": 5.435}, "cations": {"Hf": {"anions_around": 6.188, "median_bond_angstrom": 2.112}, "La": {"anions_around": 7.667, "median_bond_angstrom": 2.533}}, "largest_force_left_ev_angstrom": 0.052, "structure_from_learned_potential": {"lattice_angstrom": [[11.101, 0.0, 0.0], [0.0, 11.101, 0.0], [0.0, 0.0, 11.101]], "sites_fractional": [["O", 0.3375, 0.2364, 0.8687], ["Hf", 0.3391, 0.5719, 0.5486], ["Hf", 0.6057, 0.7868, 0.6526], ["Hf", 0.4743, 0.8724, 0.9034], ["O", 0.2753, 0.6765, 0.0867], ["O", 0.2052, 0.4977, 0.2162], ["O", 0.4433, 0.8555, 0.717], ["Hf", 0.056, 0.3315, 0.5096], ["Hf", 0.1639, 0.0749, 0.1819], ["La", 0.1663, 0.4796, 0.7745], ["O", 0.553, 0.7473, 0.9972], ["O", 0.8129, 0.7945, 0.0053], ["Hf", 0.7857, 0.4895, 0.6836], ["Hf", 0.3568, 0.3241, 0.0196], ["O", 0.5836, 0.0077, 0.3263], ["O", 0.3503, 0.1408, 0.6463], ["O", 0.0898, 0.7403, 0.9624], ["O", 0.5818, 0.3294, 0.3038], ["Hf", 0.9495, 0.8178, 0.2823], ["N", 0.6475, 0.3913, 0.5964], ["Hf", 0.724, 0.0244, 0.4324], ["Hf", 0.721, 0.3269, 0.4362], ["O", 0.5425, 0.3643, 0.9782], ["O", 0.5649, 0.0213, 0.9105], ["N", 0.313, 0.0432, 0.3046], ["O", 0.4314, 0.2393, 0.4654], ["O", 0.4789, 0.1812, 0.0978], ["La", 0.9207, 0.7186, 0.8302], ["O", 0.0598, 0.2091, 0.8653], ["Hf", 0.8925, 0.5363, 0.2588], ["N", 0.402, 0.5132, 0.3867], ["O", 0.0337, 0.8686, 0.4411], ["Hf", 0.0536, 0.662, 0.5319], ["O", 0.4815, 0.6807, 0.5612], ["O", 0.5602, 0.6005, 0.1981], ["O", 0.7833, 0.1175, 0.8577], ["O", 0.8763, 0.3149, 0.5677], ["Hf", 0.2147, 0.8404, 0.0427], ["O", 0.2444, 0.2446, 0.1448], ["O", 0.9998, 0.6643, 0.1765], ["N", 0.7554, 0.2784, 0.0708], ["O", 0.0186, 0.1733, 0.2111], ["Hf", 0.3746, 0.6042, 0.221], ["O", 0.2196, 0.7034, 0.4616], ["O", 0.0643, 0.8002, 0.6588], ["O", 0.387, 0.7699, 0.2978], ["Hf", 0.0109, 0.0475, 0.9045], ["O", 0.7757, 0.5559, 0.8546], ["O", 0.4246, 0.4261, 0.1608], ["Hf", 0.2462, 0.8578, 0.3631], ["O", 0.2116, 0.2864, 0.3873], ["N", 0.1282, 0.8875, 0.2164], ["Hf", 0.0209, 0.9767, 0.589], ["O", 0.3797, 0.429, 0.657], ["O", 0.9096, 0.9282, 0.816], ["O", 0.2407, 0.4561, 0.9716], ["O", 0.9365, 0.6637, 0.398], ["O", 0.1502, 0.3064, 0.668], ["O", 0.6712, 0.8665, 0.5104], ["Hf", 0.7676, 0.2011, 0.6925], ["O", 0.2559, 0.6612, 0.6995], ["O", 0.0086, 0.524, 0.9119], ["O", 0.2561, 0.9405, 0.5327], ["O", 0.3906, 0.9196, 0.0747], ["O", 0.7851, 0.1837, 0.3415], ["Hf", 0.4733, 0.0296, 0.1923], ["Hf", 0.2579, 0.84, 0.6986], ["Hf", 0.8259, 0.1294, 0.1715], ["Hf", 0.115, 0.5754, 0.0598], ["N", 0.7671, 0.5222, 0.1005], ["Hf", 0.4942, 0.2901, 0.636], ["La", 0.6232, 0.6566, 0.4014], ["O", 0.9555, 0.567, 0.6601], ["Hf", 0.856, 0.4255, 0.9651], ["O", 0.1606, 0.022, 0.0087], ["Hf", 0.7513, 0.9519, 0.9337], ["O", 0.1464, 0.4977, 0.5404], ["O", 0.658, 0.163, 0.5414], ["Hf", 0.6206, 0.1936, 0.9589], ["O", 0.7178, 0.6488, 0.6248], ["O", 0.746, 0.4919, 0.3628], ["Hf", 0.3931, 0.3481, 0.3272], ["N", 0.9828, 0.4037, 0.3572], ["O", 0.8475, 0.9674, 0.2988], ["O", 0.1354, 0.0039, 0.7445], ["O", 0.991, 0.4302, 0.1136], ["O", 0.8255, 0.3432, 0.7991], ["O", 0.2886, 0.8593, 0.8751], ["Hf", 0.6197, 0.4105, 0.1411], ["O", 0.6816, 0.0414, 0.0936], ["O", 0.909, 0.0225, 0.0468], ["O", 0.7724, 0.7302, 0.2519], ["Hf", 0.1016, 0.3467, 0.2331], ["Hf", 0.2827, 0.1239, 0.4771], ["Hf", 0.2136, 0.1732, 0.7636], ["O", 0.6697, 0.844, 0.8077], ["O", 0.0987, 0.1306, 0.5191], ["O", 0.8587, 0.0496, 0.5924], ["O", 0.5962, 0.2232, 0.7728], ["Hf", 0.6956, 0.6907, 0.0915]]}, "structure_after_r2scan": {"lattice_angstrom": [[10.647, 0.02, -0.07], [0.02, 11.291, -0.02], [-0.07, -0.02, 11.333]], "sites_fractional": [["O", 0.3365, 0.2316, 0.8721], ["Hf", 0.3469, 0.5729, 0.5485], ["Hf", 0.6126, 0.7936, 0.6521], ["Hf", 0.4742, 0.8722, 0.8967], ["O", 0.2721, 0.6764, 0.0898], ["O", 0.196, 0.4965, 0.2203], ["O", 0.4419, 0.8591, 0.7131], ["Hf", 0.0694, 0.3312, 0.5088], ["Hf", 0.1533, 0.0683, 0.1773], ["La", 0.1694, 0.4825, 0.7758], ["O", 0.5441, 0.7367, 0.9782], ["O", 0.8072, 0.7944, 0.0075], ["Hf", 0.7821, 0.4919, 0.7], ["Hf", 0.3455, 0.3194, 0.0223], ["O", 0.5701, 0.0131, 0.3361], ["O", 0.3602, 0.1452, 0.6413], ["O", 0.0859, 0.7316, 0.9597], ["O", 0.5991, 0.3384, 0.3074], ["Hf", 0.9445, 0.8195, 0.2765], ["N", 0.6705, 0.3839, 0.5928], ["Hf", 0.7164, 0.0313, 0.4418], ["Hf", 0.7619, 0.3462, 0.4313], ["O", 0.5338, 0.363, 0.9803], ["O", 0.5616, 0.0251, 0.9161], ["N", 0.3039, 0.0392, 0.2991], ["O", 0.4442, 0.2353, 0.4613], ["O", 0.4745, 0.1814, 0.0987], ["La", 0.9102, 0.72, 0.8288], ["O", 0.0612, 0.2106, 0.8548], ["Hf", 0.8862, 0.5432, 0.2613], ["N", 0.4131, 0.5203, 0.3894], ["O", 0.043, 0.8814, 0.4244], ["Hf", 0.0539, 0.6595, 0.5345], ["O", 0.4925, 0.6836, 0.563], ["O", 0.5504, 0.5995, 0.1827], ["O", 0.7919, 0.1161, 0.8588], ["O", 0.8962, 0.296, 0.5714], ["Hf", 0.2112, 0.837, 0.0384], ["O", 0.2215, 0.2393, 0.1335], ["O", 0.9966, 0.6629, 0.176], ["N", 0.7507, 0.2699, 0.0729], ["O", 0.0097, 0.17, 0.2258], ["Hf", 0.3653, 0.5985, 0.2221], ["O", 0.2212, 0.7083, 0.466], ["O", 0.0542, 0.8054, 0.6468], ["O", 0.3885, 0.7619, 0.3007], ["Hf", 0.0058, 0.0554, 0.9024], ["O", 0.7609, 0.5527, 0.8745], ["O", 0.4158, 0.4151, 0.1692], ["Hf", 0.2429, 0.8601, 0.3598], ["O", 0.2176, 0.2913, 0.3822], ["N", 0.1239, 0.8821, 0.2067], ["Hf", 0.0342, 0.9804, 0.5731], ["O", 0.3924, 0.4305, 0.6482], ["O", 0.9112, 0.9218, 0.8343], ["O", 0.2421, 0.4591, 0.9725], ["O", 0.9399, 0.6731, 0.396], ["O", 0.1571, 0.3139, 0.668], ["O", 0.6801, 0.8648, 0.5088], ["Hf", 0.7784, 0.2013, 0.6929], ["O", 0.2489, 0.6615, 0.6939], ["O", 0.0044, 0.5212, 0.9126], ["O", 0.2582, 0.944, 0.5296], ["O", 0.3942, 0.9145, 0.0713], ["O", 0.7789, 0.1833, 0.3519], ["Hf", 0.4846, 0.0274, 0.1809], ["Hf", 0.2539, 0.8396, 0.696], ["Hf", 0.8195, 0.124, 0.1836], ["Hf", 0.1105, 0.5741, 0.0593], ["N", 0.7658, 0.512, 0.1083], ["Hf", 0.5057, 0.2855, 0.63], ["La", 0.6092, 0.6825, 0.3815], ["O", 0.9593, 0.5601, 0.665], ["Hf", 0.8553, 0.4209, 0.9697], ["O", 0.1586, 0.0175, 0.0058], ["Hf", 0.7516, 0.9532, 0.9424], ["O", 0.1508, 0.4988, 0.5337], ["O", 0.65, 0.1464, 0.5668], ["Hf", 0.6145, 0.1971, 0.9524], ["O", 0.7308, 0.6601, 0.6619], ["O", 0.7407, 0.5154, 0.3725], ["Hf", 0.4085, 0.3551, 0.3375], ["N", 0.9597, 0.3942, 0.3591], ["O", 0.8382, 0.9673, 0.3009], ["O", 0.137, 0.0065, 0.7363], ["O", 0.9908, 0.4269, 0.1135], ["O", 0.8294, 0.3465, 0.8032], ["O", 0.2822, 0.8523, 0.8701], ["Hf", 0.6173, 0.4013, 0.1414], ["O", 0.6722, 0.0278, 0.108], ["O", 0.9093, 0.033, 0.0515], ["O", 0.7657, 0.7279, 0.2357], ["Hf", 0.095, 0.3417, 0.2342], ["Hf", 0.2954, 0.1206, 0.469], ["Hf", 0.2175, 0.1742, 0.7546], ["O", 0.6665, 0.854, 0.8113], ["O", 0.1109, 0.1392, 0.518], ["O", 0.8682, 0.049, 0.5943], ["O", 0.6005, 0.234, 0.7764], ["Hf", 0.689, 0.6759, 0.0741]]}, "run_times": ["r²SCAN and HSE06 on the channel's crystal in our DFT code (4 atoms): 11 s on 16 vCPUs (Intel Xeon).", "melt, quench and vibrations of the glass with PET-MAD, 6 runs (100 atoms): 1,601 to 2,308 s each on 4 vCPUs (AMD EPYC).", "r²SCAN relaxation of the glass in our DFT code, 6 runs (100 atoms): 247 to 992 s each on 16 vCPUs (Intel Xeon).", "levels of the glass in our DFT code, once with HSE06 and twice with dielectric-dependent PBE0, 6 runs (100 atoms): 444 to 2,434 s each on 16 vCPUs (AMD EPYC, Intel Xeon).", "melt and quench of the insulator on the channel with PET-MAD, 10 runs (282 atoms): 756 to 1,665 s each on 16 vCPUs (AMD EPYC, Intel Xeon).", "r²SCAN relaxation of the stack in our DFT code, 10 runs (372 atoms): 411 to 921 s each on 16 vCPUs (AMD EPYC, Intel Xeon)."]}